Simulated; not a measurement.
{"material": "amorphous Ge₄₇As₁₅Te₃₈", "family": "infrared chalcogenide glasses", "design": {"base": "Ge", "second": "As", "second_percent": 15, "third": "Te", "third_percent": 38, "fourth": null, "fourth_percent": 0}, "nominal_atomic_percent": {"As": 15.0, "Ge": 47.0, "Te": 38.0}, "method": "A learned potential (a NEP) cooled 6 melts of about 100 atoms (starting temperature 1200 K) at 0.7 K/ps, under 0.3 GPa, and another, PET-MAD, annealed them. r²SCAN+rVV10 then relaxed each glass's atoms and volume at 0 K. The melts were cooled under a load, which was chosen to bring six trial glasses near their measured densities. So fast a quench leaves more disorder than a real glass has, and the composition may really crystallise or unmix. The cells were relaxed in r²SCAN+rVV10 at one k-point, without spin, first by VASP and then more tightly by our DFT code, which moved a cell's atoms by up to 1.59 Å. The density, the neighbours, the spectrum and HSE06's levels are our DFT code's, of the cells as it left them. The moduli, the formation energy and any dielectric constant are VASP's, of the cells as VASP had left them. A cell counts as relaxed if no force is over 0.15 eV/Å. A learned potential proposes how the ions follow a strain or a field, and directions in which it slides are pinned. That can leave one cell's modulus a fifth too high. The moduli are Voigt's averages, an upper bound. Neighbours are counted within 0.4 Å of the sum of their covalent radii but not across four-membered rings, and their means are over the atoms. The mean bond length averages each kind of bond's median. The formation energy is from the elements' crystals and molecules, whose runs had their own cutoff and k-meshes, with no correction. The electrons' responses are plain r²SCAN's. The spectrum is our DFT code's, of independent electrons on a 2×2×2 mesh, with the empty bands raised by HSE06's shift. Tauc's line is fitted where α is 100,000 to 400,000 per cm. The index is at 1550 nm, from that spectrum alone. The index leaves out the defects' absorption, below the Tauc gap or under 0.25 eV in r²SCAN. A nearly gapless cell's index can be a fifth from the others'. The gap between a cell's HSE06 levels is left out where its gap at Γ in r²SCAN+rVV10 is under 0.25 eV, as such a cell may have a lower state with spin. In plain r²SCAN the mean gap of the cells whose HSE06 gaps are given is 0.35 eV at Γ, but 0.18 eV on the spectrum's mesh, so a gap at Γ can overstate a cell's band gap.", "check_against_measurements": {"summary": "Against measurements on chalcogenide films and glasses, this method's mean error, and its root-mean-square error in a change, were: density 3% low and 4% (32 cases, and 1 with no value); Young's modulus 14% low and 20% (32 cases); index 7% high and 11% (18 cases); dielectric constant κ 4% high and 24% (8 cases, and 2 with no value); Tauc gap 22% low and 29% (27 cases). Over amorphous materials of all sorts, they were 1% high and 2% for 50 bond lengths, and 1% high and 13% for 53 coordination numbers. Between like materials the Tauc gap did no better than predicting no change. There were too few cases to judge dielectric constant κ. No formation energy or thermal conductivity was compared. The check didn't have our DFT code's relaxation, spectra and levels, so the errors with those are untested.", "properties": {"density": {"bar": "met", "least_change_taken_as_resolved": "10%"}, "Young's modulus": {"bar": "missed, with an error in a change of 20%, against a bar of 13% and 44% for predicting no change", "least_change_taken_as_resolved": "22%"}, "refractive index": {"bar": "missed, with an error in a change of 11%, against a bar of 3.5% and 22% for predicting no change", "least_change_taken_as_resolved": "13%"}, "mean bond length": {"bar": "missed, with an error in a change of 2.7% among films, against a bar of 2% and 22% for predicting no change", "least_change_taken_as_resolved": "4%"}, "mean coordination number": {"bar": "missed, with an error in a change of 13% (15% among films), against a bar of 10% and 69% for predicting no change", "least_change_taken_as_resolved": "17%"}}, "failed": {"Tauc gap, between like materials": "an error in a change of 29%, against a bar of 9% and 24% for predicting no change"}}, "density_g_per_cm3": {"mean": 5.402, "standard_error": 0.017, "cells": 6}, "youngs_modulus_gpa": null, "refractive_index": {"mean": 4.665, "standard_error": 0.061, "cells": 6}, "tauc_gap_ev": {"mean": 0.385, "standard_error": 0.058, "cells": 6}, "mean_coordination": {"mean": 3.1, "standard_error": 0.012, "cells": 6}, "mean_bond_length_angstrom": {"mean": 2.613, "standard_error": 0.005, "cells": 6}, "formation_energy_ev_per_atom": {"mean": 0.08, "standard_error": 0.005, "cells": 6}, "reuss_lower_bound_on_youngs_modulus_gpa": null, "neighbours": {"As": {"As": {"number": 0.511, "median_distance_angstrom": 2.473}, "Ge": {"number": 2.322, "median_distance_angstrom": 2.479}, "Te": {"number": 0.256, "median_distance_angstrom": 2.663}}, "Ge": {"As": {"number": 0.741, "median_distance_angstrom": 2.479}, "Ge": {"number": 1.071, "median_distance_angstrom": 2.53}, "Te": {"number": 1.855, "median_distance_angstrom": 2.694}}, "Te": {"As": {"number": 0.101, "median_distance_angstrom": 2.663}, "Ge": {"number": 2.294, "median_distance_angstrom": 2.694}}}, "spectrum": {"note": "Near and below the gap it includes the defect states that so fast a quench leaves. There one cell's transition can dominate, and so coarse a mesh can exaggerate it. Points that those lowest transitions dominate are left out.", "photon_energy_ev": [0.9, 1.4, 1.9, 2.4, 2.9, 3.4], "epsilon_2": [8.991, 11.667, 13.367, 15.227, 16.401, 16.884]}, "each_cells_hse06_gap_between_levels_at_gamma_ev": [0.655, 0.48, 0.488, 0.444, 0.694, null], "hse06_shift_of_the_spectrum_ev": 0.256, "each_cells_refractive_index": [4.668, 4.939, 4.711, 4.552, 4.587, 4.59], "notes_on_the_results": {"why_null": "Values of youngs_modulus_gpa and reuss_lower_bound_on_youngs_modulus_gpa that aren't known to be sound are left out.", "remarks": ["Cell 1 gave no response to a field. As VASP had left it, its gap in r²SCAN is under 0.25 eV, which is too narrow for a finite field.", "Cell 2 gave no response to a field. As VASP had left it, its gap in r²SCAN is under 0.25 eV on the spectrum's finer mesh, which is too narrow for a finite field, and its response is left out.", "Cell 3 gave no response to a field. As VASP had left it, its gap in r²SCAN is under 0.25 eV, which is too narrow for a finite field.", "Cell 4 gave no response to a field. As VASP had left it, its gap in r²SCAN is under 0.25 eV, which is too narrow for a finite field.", "HSE06's highest filled and lowest empty levels at Γ may be a defect's.", "HSE06's shift is how much further apart it puts the six levels on each side of the gap, on average, than r²SCAN does.", "Tauc's line is fitted to the cells' mean r²SCAN spectrum of independent electrons, raised by HSE06's shift, where α is 100,000 to 400,000 cm⁻¹.", "The cells that have a spectrum have a mean density of 5.402 g/cm³.", "These cells' mean spectrum absorbs at the index's wavelength (α is about 70,000 cm⁻¹), so that figure is the real part."]}, "run_times": ["melt and quench on a learned NEP in LAMMPS, and an anneal on PET-MAD-S 1.6, 6 runs (97 to 103 atoms): 923 to 2,064 s each on 4 vCPUs (AMD EPYC).", "r²SCAN+rVV10 relaxation in our DFT code, 6 runs (97 to 103 atoms): 50 to 300 s each on 8 vCPUs (AMD EPYC, Intel Xeon).", "r²SCAN optical spectrum and HSE06 levels in our DFT code, 6 runs (97 to 103 atoms): 86 to 171 s each on 16 vCPUs (AMD EPYC, Intel Xeon)."]}